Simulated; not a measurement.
{"property": "core-level binding energies and their shifts (XPS)", "surface": "bare Mo(110)", "species": "SiMe3(OMe) (methoxytrimethylsilane), adsorbed whole. Its O is bonded to 1 Mo of the surface.", "structure_from": "r²SCAN+rVV10 in our DFT code relaxed it, after a search with a learned potential. It's the lowest structure found in which the adsorbate stays whole, and its reactions, which may lead lower, weren't searched for. In that functional it lies at -1.05 eV from the clean slab and the free adsorbate.", "series": ["Core levels after adsorption of trimethylsilyl compounds, Me3SiX, on bare Mo(110), changing the group X", "Core levels after adsorption of SiMe3(OMe) on the close-packed faces of bare metals, changing the metal", "Core levels after adsorption of SiMe3(OMe) on the metals, nitrides and oxides that meet in selective deposition, changing the surface"], "slab": "The slab was cut from the bulk crystal, with 4 atomic layers. The lowest 2 are held at the bulk's places. Here its cell has 64 Mo, Si, 4 C, 12 H and O in all, on 1.12 nm², which makes 0.89 of the added species per nm².", "definition": "A binding energy is the energy that takes one electron out of that atom's core shell, with the other electrons relaxed and the nuclei held, as in the main line of an X-ray photoelectron spectrum (XPS). It counts from the Fermi level. For a shift from a gas, the clean face's work function is added. A shift is this line less the other, so that a positive one is a higher binding energy. Its initial-state part is the change in the depth of the shell's Kohn–Sham level without a hole, and its final-state part is the rest, which is negative where the hole is better screened. Satellites, multiplets and vibrations are left out.", "method": "Plane-wave PAW DFT in VASP 6.6.1, in r²SCAN, RPBE and PBEsol, all on that one structure, with a cutoff of 450 eV, real-space projectors, Gaussian smearing of 0.15 eV, a Γ-centred 3×3 mesh, and the Coulomb kernel cut off across the vacuum. The PAW files are Mo_sv, Si_GW, C, H and O. Each energy is the difference of two self-consistent total energies, with and without the hole (ΔSCF). The hole is spherical and has no spin, and the rest of the core is frozen. The runs have no spin. The electron goes to the Fermi level. Our own classical correction, for a charge and its mirror image with the calculated dipole, takes out the repulsion of the hole's periodic images. Charges are Bader's, from critic2, and count the hole's own. They're only a rough guide to a shift, since a hole makes its atom's basin swell, and the border between two atoms of one element moves easily. So a species' gain of Bader electrons overstates what the hole draws from the slab, most of all where its atom is bonded to the surface. A bond here is a distance within about 0.4 Å of the sum of two covalent radii.", "scale": "The calculation gives only differences, so each functional is made to match one measured line of each element, which no shift depends on: Si 2p3/2 at 107.1 eV in SiH4 gas (our estimate from the 107.3 eV that Ozaki et al., 2016 give for Si 2p, which we take for the doublet's centre); O 1s at 539.9 eV in H2O gas (as given by Ozaki et al., 2016); C 1s at 290.84 eV in CH4 gas (as given by Wang and Chong, 2025); Mo 3d5/2 at 227.9 eV from the Fermi level in molybdenum (as given by the X-Ray Data Booklet).", "known_errors": "Our lab check was on faces of metals, clean and with atoms or small molecules. r²SCAN missed 19 measured shifts of the substrate's own top atoms by 0.07 eV on average, or 20% of their mean size (RPBE by 0.06 eV and PBEsol by 0.06 eV), and by 0.1 at most, and had the right sign in 15 of the 15 of 0.2 eV or more. It missed 34 binding energies by 0.20 eV on average, or 0.05% (RPBE by 0.26 eV and PBEsol by 0.27 eV), and by 0.7 at most. In a change of those from one species or surface to another it missed by 0.29 eV, or 23% of the changes' mean size. That met our own marks. It had no case like this one, with such a species on this sort of substrate, so these values' errors may be larger. On the molecules by which we chose the PAW files, r²SCAN's shifts differed on average from those of all-electron PySCF, whose whole core relaxes, by 0.18 eV for Si (7%; 6 molecules; 0.11 eV in the final-state part alone), 0.03 eV for O (2%; 8 molecules; 0.05 eV in the final-state part alone), 0.05 eV for C (1%; 10 molecules; 0.03 eV in the final-state part alone) and 0.17 eV for Mo (3%; 4 molecules; 0.04 eV in the final-state part alone). In tests on Al, Cu or Ru, a line moved by 0.02 eV on average and 0.07 at most with the holes twice as far apart, at the same coverage (6 holes, in PBEsol); by 0.01 eV on average and 0.02 at most with a finer k-mesh (6 holes, in PBEsol); by 0.04 eV on average and 0.14 at most with a cutoff of 600 eV and exact projectors (6 holes, in r²SCAN). At the top of a tall species the holes' distance moved one by 0.11 eV. No thicker slab of a metal was tested. No shift of a surface species from a free molecule was checked against measurements, and such a one also has the error of the face's vacuum level. The lines are for this coverage, and include the field of the species in the other cells. In three PBEsol tests outside metals, a quarter of the coverage moved a line by 0.14 to 0.37 eV, or 14 to 27% of the species' change to the vacuum level. A line also depends on its structure: bonds 0.02 Å shorter moved one molecule's Hf 4f by 0.22 eV.", "substrate": {"about": "Its own lines are of a hole in a supercell of 64 atoms of the bulk crystal, at the slab's calculated lattice. The scales' crystals have lattices of their own, so even a pure metal's line can differ a little from the one that sets its scale.", "binding_energy_eV": {"Mo 3d5/2": {"r²SCAN": 227.9, "RPBE": 227.9, "PBEsol": 227.9}}, "clean_face's_work_function_eV": {"r²SCAN": 4.63, "RPBE": 4.45, "PBEsol": 4.74}, "work_function_with_the_species_in_r²SCAN_eV": 3.37}, "lines": [{"line": "Si 2p3/2", "atom": "Si1", "which_is": "Si in SiMe3(OMe), bonded to O and 3 C", "atoms_like_it_with_itself": 1, "bond_lengths_ang": {"O": [1.71], "C": [1.85, 1.85, 1.86]}, "height_over_the_clean_face's_outermost_heavy_atom_ang": 3.6, "doubt": "With a hole in every cell the work function is under 2 eV, so the species probably draws too many electrons. In one such test, putting the holes twice as far apart cut those by 30%, and the line by 0.11 eV.", "binding_energy_eV": {"r²SCAN": 101.77, "RPBE": 101.7, "PBEsol": 101.61}, "shifts": [{"from": "free SiMe3(OMe)'s Si bonded to O and 3 C", "eV": {"r²SCAN": 0.09, "RPBE": -0.08, "PBEsol": 0.04}, "initial-state_part_in_r²SCAN_eV": 1.91, "final-state_part_in_r²SCAN_eV": -1.82}], "in_r²SCAN": {"bader_charge_without_and_with_the_hole_e": [2.88, 2.15], "species'_gain_of_bader_electrons_with_the_hole": 0.41, "correction_for_the_hole's_images_already_included_eV": -0.1}}, {"line": "O 1s", "atom": "O2", "which_is": "O in SiMe3(OMe), bonded to C and Si, and to Mo of the surface", "atoms_like_it_with_itself": 1, "bond_lengths_ang": {"C": [1.44], "Si": [1.71], "surface Mo": [2.32]}, "height_over_the_clean_face's_outermost_heavy_atom_ang": 2.4, "binding_energy_eV": {"r²SCAN": 533.07, "RPBE": 532.98, "PBEsol": 533.06}, "shifts": [{"from": "free SiMe3(OMe)'s O bonded to C and Si", "eV": {"r²SCAN": 0.12, "RPBE": -0.07, "PBEsol": 0.12}, "initial-state_part_in_r²SCAN_eV": 2.68, "final-state_part_in_r²SCAN_eV": -2.56}], "in_r²SCAN": {"bader_charge_without_and_with_the_hole_e": [-1.39, -0.84], "species'_gain_of_bader_electrons_with_the_hole": 0.37, "correction_for_the_hole's_images_already_included_eV": -0.04}}, {"line": "C 1s", "atom": "C3", "which_is": "C in SiMe3(OMe), bonded to 3 H and O", "atoms_like_it_with_itself": 1, "bond_lengths_ang": {"H": [1.09, 1.09, 1.11], "O": [1.44]}, "height_over_the_clean_face's_outermost_heavy_atom_ang": 2.9, "binding_energy_eV": {"r²SCAN": 286.57, "RPBE": 286.47, "PBEsol": 286.4}, "shifts": [{"from": "free SiMe3(OMe)'s C bonded to 3 H and O", "eV": {"r²SCAN": -0.94, "RPBE": -1.11, "PBEsol": -0.94}, "initial-state_part_in_r²SCAN_eV": 1.86, "final-state_part_in_r²SCAN_eV": -2.8}], "in_r²SCAN": {"bader_charge_without_and_with_the_hole_e": [0.4, -0.64], "species'_gain_of_bader_electrons_with_the_hole": 0.46, "correction_for_the_hole's_images_already_included_eV": -0.03}}, {"line": "C 1s", "atom": "C4", "which_is": "C in SiMe3(OMe), bonded to 3 H and Si", "atoms_like_it_with_itself": 3, "bond_lengths_ang": {"H": [1.09, 1.09, 1.09], "Si": [1.86]}, "height_over_the_clean_face's_outermost_heavy_atom_ang": 5.0, "doubt": "With a hole in every cell the work function is under 2 eV, so the species probably draws too many electrons. In one such test, putting the holes twice as far apart cut those by 30%, and the line by 0.11 eV. The hole draws much of an electron from the slab, although it lies over 4 Å above the surface. That state may be weak in a spectrum, whose main line would then lie higher.", "binding_energy_eV": {"r²SCAN": 285.42, "RPBE": 285.35, "PBEsol": 285.32}, "shifts": [{"from": "free SiMe3(OMe)'s C bonded to 3 H and Si", "eV": {"r²SCAN": 0.24, "RPBE": 0.01, "PBEsol": 0.19}, "initial-state_part_in_r²SCAN_eV": 1.59, "final-state_part_in_r²SCAN_eV": -1.35}], "in_r²SCAN": {"bader_charge_without_and_with_the_hole_e": [-0.73, -1.42], "species'_gain_of_bader_electrons_with_the_hole": 0.53, "range_of_the_like_atoms'_initial-state_shifts_from_this_one_eV": [-0.16, 0.12], "correction_for_the_hole's_images_already_included_eV": -0.12}}, {"line": "Mo 3d5/2", "atom": "Mo5", "which_is": "surface Mo bonded to 10 Mo, and to O of the species", "atoms_like_it_with_itself": 1, "bond_lengths_ang": {"Mo": "2.72 to 3.19", "species O": [2.32]}, "height_over_the_clean_face's_outermost_heavy_atom_ang": 0.1, "binding_energy_eV": {"r²SCAN": 227.87, "RPBE": 227.84, "PBEsol": 227.85}, "shifts": [{"from": "the substrate's own line", "eV": {"r²SCAN": -0.03, "RPBE": -0.06, "PBEsol": -0.04}, "initial-state_part_in_r²SCAN_eV": 0.13, "final-state_part_in_r²SCAN_eV": -0.16}], "in_r²SCAN": {"bader_charge_without_and_with_the_hole_e": [0.17, -0.25], "correction_for_the_hole's_images_already_included_eV": 0.0}}], "agreement_of_the_functionals": {"shifts_whose_sign_they_agree_on": 1, "shifts_whose_sign_they_disagree_on": 0, "other_shifts_within_0.1_eV_of_zero_in_one_or_more": 4, "their_mean_span": "0.16 eV, or 56% of the shifts' mean size"}, "clean_face's_top_atoms'_binding_energies_in_r²SCAN_eV": ["Mo bonded to 10 Mo, 0.0 Å deep: 227.71", "Mo bonded to 14 Mo, 2.1 Å deep: 228.03"], "structure": {"about": "In Å, with z along the outward normal. The atoms with lines are numbered, and the rest of the species and the slab's nearest atoms follow.", "cell_ang": [[10.891, 0.0, 0.0], [-3.63, 10.268, 0.0], [0.0, 0.0, 23.0]], "atoms": ["Si1 0.00 0.00 0.00", "O2 1.14 0.39 -1.21", "C3 2.49 0.59 -0.75", "C4 0.27 1.17 1.43", "Mo5 0.88 0.42 -3.52", "H -0.56 1.08 2.13", "H 0.29 2.20 1.08", "H 1.19 0.98 1.99", "C -1.68 0.32 -0.72", "H -1.97 -0.48 -1.44", "H -2.46 0.30 0.04", "H -1.72 1.31 -1.19", "C 0.25 -1.78 0.47", "H -0.45 -2.07 1.26", "H 1.26 -1.97 0.83", "H 0.07 -2.43 -0.39", "H 2.76 1.64 -0.85", "H 3.17 -0.05 -1.34", "H 2.60 0.28 0.29", "Mo -1.87 0.40 -3.58", "Mo 3.61 0.40 -3.63", "Mo 1.78 1.69 -5.75", "Mo -0.03 2.99 -3.64", "Mo -0.04 -0.87 -5.75", "Mo 1.77 -2.18 -3.65", "Mo -0.95 -2.19 -3.65", "Mo 2.70 3.01 -3.64", "Mo -0.93 1.68 -5.74", "Mo 2.67 -0.87 -5.75", "Mo -2.76 2.99 -3.64", "Mo 7.21 -2.17 -3.63", "Mo 4.50 -2.17 -3.62", "Mo 6.31 0.41 -3.64"]}, "run_times": ["the ground state of a slab in VASP, in PBEsol and then RPBE and then r²SCAN (82 atoms): 3,333 s on 16 vCPUs (AMD EPYC).", "a core hole of a slab in VASP, in PBEsol and then RPBE and then r²SCAN, 5 runs (82 atoms): 2,496 to 3,529 s each on 16 vCPUs (AMD EPYC, Intel Xeon)."]}